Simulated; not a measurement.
{"formula": "CrCo2GaC", "space_group": "P4/mmm", "property": "plasma frequency and Fermi velocity", "method": {"name": "r²SCAN", "program": "The DFT code and BoltzTraP2 26.3.1", "known_error": "In our tests on 28 metals, its plasma frequencies missed the measured ones by 13% in the median and were mostly too high, most of all in the magnets Fe and FeSn, at 1.7 and 2.6 times the measured."}, "notes": ["BoltzTraP2 interpolated the bands from 336 irreducible k-points. The sums over the Fermi surface are at 300 K, without spin–orbit coupling. The plasma frequency is Drude's, unscreened. All electrons are taken to have one mean free path λ, which isn't calculated. Correlations that make electrons heavier are left out.", "These are the figures of the magnetic order that is given, and can change much with that order.", "The remaining notes are on the crystal's structure and ground state.", "r²SCAN puts the magnetic metals Cr, Fe and Co too low in energy beside many of their compounds, so one that has been made can seem unstable, most of all where that element is among its competing phases.", "r²SCAN can give a metal moments that are too large, or that the real one lacks, and can choose the wrong order."], "values": {"plasma_frequency_eV": 3.51, "rms_fermi_velocity_1e5_m_per_s": 2.89, "resistivity_times_mean_free_path_1e-16_ohm_m2": 13.1, "lowest_plasma_frequency_eV": 3.08, "highest_plasma_frequency_eV": 4.25, "resistivity_times_mean_free_path_along_best_axis_1e-16_ohm_m2": 9.42, "resistivity_times_mean_free_path_along_worst_axis_1e-16_ohm_m2": 16.4, "spin_polarisation_of_current_percent": -15}, "structure": {"cell": {"a": 3.768, "c": 3.817}, "sites": [["Cr", "1a", 0, 0, 0], ["Co", "2e", 0, 0.5, 0.5], ["Ga", "1c", 0.5, 0.5, 0], ["C", "1b", 0, 0, 0.5]], "relaxed_in": "r²SCAN", "starting_structure": "a calculated one from the Alexandria database"}, "ground_state": {"method": "r²SCAN", "program": "dft", "energy_above_hull_meV_per_atom": 90, "magnetic_order": "ferromagnetic"}, "notes_on_the_results": {"notes": ["The plasma frequency is 3.08 eV in the ab plane and 4.25 along c, with a root mean square of 3.51.", "The resistivity times λ is 16.4 × 10⁻¹⁶ Ω m² in the ab plane and 9.42 along c, with a harmonic mean of 13.1.", "The mean plasma frequency is 2.30 eV for the majority spin and 2.66 eV for the minority spin, which add in squares. In these sums the two spins have 0.18 and 0.43 states per eV and atom, with root-mean-square velocities of 3.47 and 2.61 × 10⁵ m/s. With one relaxation time, the current's spin polarisation is 15%, in favour of the minority spin."]}, "run_times": {"this_property": ["r²SCAN single point with band energies (5 atoms, 1,568 k-points, bands at 135 k-points, spin-polarised): 27 s on 4 vCPUs (Intel Xeon).", "r²SCAN single point with band energies, 2 runs (5 atoms, 1,568 k-points, spin-polarised): 13 s (bands at 336 k-points) and 16 s (bands at 320 k-points) on 16 vCPUs (Intel Xeon).", "BoltzTraP2, band interpolation and Boltzmann transport, 2 runs (5 atoms, 7 bands): 5 s (135 irreducible k-points) and 5 s (336 irreducible k-points) on 4 vCPUs (AMD EPYC).", "Together these used 10 vCPU-minutes."]}}